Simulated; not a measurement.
{"formula": "Ba8Bi4O17", "space_group": "Cm", "property": "band gap under pressure", "method": {"name": "r²SCAN, from cells of slightly less and more volume with the shape and atoms relaxed, at 0 K", "program": "dft", "known_error": "In our tests of r²SCAN on nine mostly stiff crystals without moments, the gap's dE/d ln V was on average 1.0 eV from the measured one and its dE/dP 7 meV per GPa, though a soft crystal's error per GPa can be many times that."}, "notes": ["The slopes leave out spin–orbit coupling, which can change them.", "The remaining notes are on the crystal's structure and ground state.", "The gap in r²SCAN is typically 20 to 30% too narrow, by our tests."], "caution": "Some of these results are doubtful; see the notes after them.", "structure": {"cell": {"a": 19.806, "b": 8.801, "c": 6.284, "beta": 107.24}, "sites": [["Ba", "2a", 0, 0, 0], ["Ba", "2a", 0.3643, 0, 0.3025], ["Ba", "4b", 0.0204, 0.2381, 0.5123], ["Ba", "4b", 0.1906, 0.2364, 0.1719], ["Ba", "4b", 0.3287, 0.2563, 0.7841], ["Bi", "2a", 0.1789, 0, 0.654], ["Bi", "2a", 0.514, 0, 0.0137], ["Bi", "2a", 0.6747, 0, 0.6546], ["Bi", "2a", 0.8414, 0, 0.3322], ["O", "2a", 0.1116, 0, 0.3262], ["O", "2a", 0.0905, 0, 0.7783], ["O", "2a", 0.2663, 0, 0.5264], ["O", "2a", 0.25, 0, 0.9778], ["O", "2a", 0.459, 0, 0.6762], ["O", "2a", 0.5703, 0, 0.3655], ["O", "2a", 0.6081, 0, 0.94], ["O", "2a", 0.7398, 0, 0.4316], ["O", "2a", 0.7791, 0, 0.984], ["O", "2a", 0.8899, 0, 0.6787], ["O", "2a", 0.9431, 0, 0.3054], ["O", "4b", 0.1758, 0.2428, 0.6555], ["O", "4b", 0.331, 0.2674, 0.3358], ["O", "4b", 0.4658, 0.1976, 0.0674]], "relaxed_in": "r²SCAN", "starting_structure": "a calculated one from the Materials Project"}, "values": {"gap_slope_with_pressure_meV_per_GPa": -18.9, "gap_slope_with_log_volume_eV": 1.36, "least_direct_gap_slope_with_log_volume_eV": 1.36, "hydrostatic_bulk_modulus_GPa": 72.1}, "ground_state": {"method": "r²SCAN", "program": "dft", "energy_above_hull_meV_per_atom": 10, "band_gap_eV": 1.31, "band_gap_with_spin_orbit_eV": 1.29, "magnetic_order": "none"}, "notes_on_the_results": {"notes": ["With 2% less and more volume (steps of 0.02 in ln V), and the shape and atoms relaxed, the pressure changes by +1.53 and −1.35 GPa, which is a bulk modulus of 72.1 GPa. Each 1% of volume changes a by 0.45%, b by 0.28% and c by 0.34%, and the angles too.", "The r²SCAN gap changes by −25 meV when squeezed and by +30 meV when stretched, so dE/d ln V is 1.36 eV and dE/dP is −18.9 meV per GPa.", "The gap stays direct, so the least direct gap has nearly the same slope.", "Its elastic constants didn't settle whether the structure is mechanically stable, and these results are for it with its symmetry kept.", "The remaining notes are on the crystal's structure and ground state.", "The crystal's relaxation moved far from the starting structure."]}, "run_times": {"this_property": ["r²SCAN relaxation in a fixed cell, 7 runs (29 atoms, 75 k-points): from 40 s (3 steps) to 1.7 min (8 steps) on 16 vCPUs (AMD EPYC), summing to 9.3 min.", "r²SCAN single point with band energies, 3 runs (29 atoms, 24 k-points, bands at 28 k-points): 19 to 22 s each on 16 vCPUs (AMD EPYC), summing to 60 s.", "Together these used 2.8 vCPU-hours."]}}